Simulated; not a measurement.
{"formula": "Sr5V3O12F", "space_group": "P6_3/m", "property": "point defect", "of": {"defect": "Gd on Sr's site", "site": ["Sr", "6h", 0.0097, 0.2494, 0.25]}, "method": {"name": "r²SCAN supercell at one k-point, searched from several starting structures in PBEsol, relaxed in VASP, given its energies by single points in our DFT code, corrected for its size, and set against HSE06's band edges, with the 4f electrons of Gd held in the core, as many as Gd³⁺ has, but only in VASP", "program": "VASP 6.6.1 for the supercells' structures, with our DFT code for their energies, our DFT code for the band edges and the permittivity, and pydefect 0.10.1 for the correction", "known_error": "This sort of defect wasn't checked systematically, but donors' levels deeper than 0.1 eV were 0.4 eV from measured ones on average, and anion vacancies' 0.6 eV; any level at which the 4f shell of Gd gains or loses an electron is missing, and so is any charge that needs one; formation energies were 0.5 eV off for Schottky and Frenkel pairs, nearly all in halides, and a like calculation of neutral oxygen vacancies was 0.8 eV off. All those tests but the oxygen vacancies' had VASP's energies for the supercells, and not our DFT code's. The cells weren't relaxed again in our DFT code, which would usually change the energies only slightly. A capture's relaxation and emission peak are more sensitive to that."}, "notes": ["Charges from +1 to −1 were calculated, in a supercell of 84 atoms whose images lie 10.0 Å apart. There, at one mean-value k-point, away from Γ, VASP relaxed twelve defect structures with PBEsol, and then, with r²SCAN, the best at each charge that the defect held. A relaxation stops, often at its first step in the second functional, once it is predicted to gain under 4 meV more in the first or 8 meV in the second, and that gain is counted. One that runs out of steps may have up to 50 meV left. The size correction (after Kumagai and Oba) uses a static permittivity of 8.3 to 10.6 by axis. Of two sites it is on the one that is lowest at a charge of +1, by 0.01 eV in PBEsol. Its other charges were started only there, and on another site its levels may differ.", "Each charge's spin was chosen at a k-point that splits degenerate levels, and in PBEsol unless another came close there, so a higher one may be the true one. Only the nearest neighbours are listed, so longer bonds may be left out. In such a compound of V, HSE06's gap may be too wide as well as too narrow, and the levels' depths err with it. The edges' error also passes into the formation energies of charged states, and of those with a shallow or localised carrier.", "The remaining notes are on the crystal's structure and ground state.", "In our tests on thirteen oxides of pentavalent V, the gap in r²SCAN was from 13% narrower than the measured one to 30% wider, and more often wider."], "caution": "Some of these results are doubtful; see the notes after them.", "structure": {"cell": {"a": 10.008, "c": 7.43}, "sites": [["Sr", "4f", "1/3", "2/3", 0.0011], ["Sr", "6h", 0.0097, 0.2494, 0.25], ["V", "6h", 0.3991, 0.3678, 0.25], ["O", "6h", 0.1656, 0.6825, 0.25], ["O", "6h", 0.5297, 0.1268, 0.25], ["O", "12i", 0.0918, 0.3411, 0.5675], ["F", "2a", 0, 0, 0.25]], "relaxed_in": "r²SCAN", "starting_structure": "a calculated one from the Materials Project"}, "values": {"host_band_gap_eV": 5.66, "stable_charges": [1, 0], "further_charges_may_be_stable": true, "transition_levels": [{"charges": "+1/0", "above_valence_band_eV": 4.69, "below_conduction_band_eV": 0.98}], "formation_energy_with_fermi_level_at_valence_band_top_eV": {"+1": -3.57, "0": 1.11}, "formation_energy_with_fermi_level_in_mid_gap_eV": -0.74, "growth_for_these_energies": {"favours_the_defect": "most", "chemical_potentials_from_elements_at_0_K_eV": {"Gd": -4.46, "Sr": -3.6}, "in_equilibrium_with": ["solid Gd₂O₃ from the Materials Project", "solid GdOF from the Materials Project", "solid GdVO₄ from the Materials Project", "solid GdVO₃ from the Materials Project"]}, "unpaired_electrons_outside_4f_shells": {"+1": 0, "0": 1}, "capture_of_a_carrier": {"charge_before": 0, "captures": "hole", "zero_phonon_line_eV": 4.69, "relaxation_energy_eV": null, "mean_phonon_energy_meV": null, "huang_rhys_factor": null, "classical_barrier_to_nonradiative_capture_eV": null, "emission_peak_if_radiative_eV": null, "emission_width_at_300_K_eV": null}}, "ground_state": {"method": "r²SCAN", "program": "our DFT code", "energy_above_hull_meV_per_atom": 0, "magnetic_order": "none"}, "notes_on_the_results": {"notes": ["Aligned by the mean electrostatic potential, HSE06's valence-band top lies 0.70 eV below r²SCAN's, and its conduction-band bottom 0.58 eV above r²SCAN's, whose gap is 4.38 eV with the supercell's settings. Unless it is said below, a deep level stays put while those edges move, so its depth changes by that edge's shift.", "The formation energies and levels are from single points in our DFT code with r²SCAN, at the same k-point, on the structures that VASP relaxed: the perfect cell's and the defect's at charges of +1, 0 and −1. The elements' energies are our DFT code's too, as the chemical potentials are. The structures, the spins, the orbitals that decide which states count and the relaxation that follows a capture are VASP's. So are r²SCAN's own gap and band edges above, and the energy by which the perfect crystal traps a carrier, which therefore compares only roughly with the energies here. In our DFT code, Gd's seven 4f electrons are in the valence, with their spins parallel to any others.", "At a charge of +1, it has 1 F at 2.27 Å and 6 O at 2.31 to 2.55 Å, where Sr had 1 F at 2.45 Å and 6 O at 2.51 to 2.78 Å. At a charge of 0, with one unpaired electron and 73% of the atoms' spin on two V, it has 6 O at 2.28 to 2.58 Å and 1 F at 2.29 Å, where Sr had 1 F at 2.45 Å and 6 O at 2.51 to 2.78 Å. At a charge of −1, with two unpaired electrons and 79% of the atoms' spin on five V, it has 6 O at 2.28 to 2.52 Å and 1 F at 2.30 Å, where Sr had 1 F at 2.45 Å and 6 O at 2.51 to 2.78 Å.", "At a charge of 0 the defect can capture a hole from the valence-band top, which frees 4.69 eV. The energy that the atoms then give to phonons is too sensitive to the small forces that were left on the initial structure, so it isn't given, and nor is what follows from it. Any error in HSE06's gap passes into these energies. Transitions within Gd's own d or f shells weren't calculated. The hole is taken from its band's edge, though by this method it first traps itself in this crystal, by 0.60 eV, which would lower the zero-phonon line by as much.", "In VASP the 4f electrons of Gd are held in the core, so any band edge, level or trapping that they would bring is left out.", "At a charge of −1, but for the move of the conduction-band bottom to HSE06's, electrons are bound hardly more deeply than in the perfect crystal, if at all, and may lie on the host. So that charge isn't counted. Whether a charge more negative than 0 is stable isn't known, since that turns on an energy that this method can't give.", "These numbers aren't settled, and are only for information. With the Fermi level at the valence-band top, the formation energy came out at 6.22 eV at a charge of −1. Counted from the valence-band top, the runs put the level (0/−1) at 5.10 eV.", "F₂ and O₂ are taken as no richer than at 1000 K and 1 bar, and all else is at 0 K. With the Fermi level less than 3.57 eV above the valence-band top its energy is below zero, so it would form until it had pushed the Fermi level back."]}, "run_times": {"this_property": ["Our DFT code, r²SCAN single point (42 atoms, 3×3×3 k-mesh): 19 s on 4 vCPUs (AMD EPYC).", "Our DFT code, HSE06 single point with band energies (42 atoms, 12 k-points, bands at 6 k-points): 4.7 min on 16 vCPUs (AMD EPYC).", "Our DFT code, r²SCAN single point with band energies (42 atoms, 36 k-points, bands at 4 k-points): 13 s on 16 vCPUs (AMD EPYC).", "Our DFT code, r²SCAN DFPT Γ-point phonons, permittivity and Born charges with their ground state (42 atoms, 3×3×3 k-mesh, further k-points of its own for the field's response): 3.0 min on 16 vCPUs (AMD EPYC).", "pydefect, finite-size charge corrections, 14 runs: 2 to 3 s each on 4 vCPUs (AMD EPYC), summing to 34 s.", "Our DFT code, r²SCAN single point, 4 runs (84 atoms, 1 k-point): from 30 s to 2.8 min (spin-polarised, charged cell) on 4 vCPUs (Intel Xeon), summing to 6.9 min.", "Its runs, timed or not, include those on the perfect crystal, and any on an element, but not those behind its hull of competing phases."]}}